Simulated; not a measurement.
{"step": "SiHCl* → SiCl* + H*", "face": "δ-Ni₂Si(100)", "about": "Part of a network of reactions for the thermal atomic layer deposition of Ni2Si on itself. The slab was cut from the crystal at rev-vdW-DF2's lattice (a = 5.016, b = 3.715, c = 7.040 Å), and is 6.9 Å thick, with its lowest 44% of atoms held and Ni outermost. In rev-vdW-DF2 it had the lowest surface energy, by only 1 to 3%, of 57 endings of 9 low-index faces that aren't polar, each in its smallest cell, at chemical potentials midway between those of the film's equilibria with its two neighbouring solids. In rev-vdW-DF2's tests of this slab with Cl, CO and an adatom, a finer k-mesh than the energies' moved an energy of adsorption by up to 0.007 eV (0.5%), a wider cell (where the site was the same) by 0.009 eV (0.7%), and more held layers by 0.07 eV (5.0%), where the percentages are of those energies' mean size. The film is taken to be this form of the crystal, though it may grow in another, or be amorphous.", "method": "Plane-wave PAW DFT in our DFT code. rev-vdW-DF2 made the structures and vibrations, from starts that learned potentials proposed, and r²SCAN+rVV10, optB88-vdW and RPBE are single points on those structures. optB88-vdW is close kin to rev-vdW-DF2, so their agreement shows little, and RPBE has no dispersion, so it binds large fragments too weakly. A star marks what is adsorbed. Each fragment is alone in its cell on a clean face, where a film that grows is crowded and rough. Energies are electronic, with no zero-point energy unless they say so. The slab is Ni48Si24, with its lowest 32 atoms held, in a cell of 1.05 nm² by 22.5 Å, with a dipole correction. Its k-mesh is 2×2 shifted for structures and 3×3 for energies, which are extrapolated from a Gaussian smearing of 0.2 eV. Each energy had a search for lower electronic states. rev-vdW-DF2's also tested for a magnet, and the other methods have spin only where it found one. Wavenumbers are with the slab held still, so by the reduced mass the stretch of a bond to one of its atoms is too low, by up to about half where that atom is much the lighter. Reactants and products are each at their lowest found, and apart, from runs that aren't among those timed here. Atoms count as bonded within 1.22 times the sum of their covalent radii plus 0.1 Å, and hollows of different stacking aren't told apart.", "search": "The learned potential PET-MAD began 18 scans and 40 guesses with the bonds half made, and refined the lowest, which it also tried at 24 other places. Another learned potential climbed from 32 copies of the lowest tops. DFT tried 3 of the lowest paths, and a lower one may exist. Moves between sites and conformers are taken to be faster than the step. One calculator jumped between all these structures, which is the likely cause of any warning on its trajectory's energy.", "known_errors": ["Against 15 barriers of small molecules on Ru, Rh, Ir and NiAl, derived from measurements (three are those of functionals that match molecular beams, one of them RPBE), the mean absolute error was 0.41 eV (46% of the mean size) in rev-vdW-DF2, 0.50 (55%) in r²SCAN+rVV10, 0.35 (39%) in optB88-vdW and 0.16 (18%) in RPBE. On average rev-vdW-DF2 put the 7 from the gas 0.56 eV (77%) too low, the 5 splittings on the surface 0.29 eV (31%) too low and the 3 recombinations 0.28 eV (22%) too high. In rev-vdW-DF2, 29 differences between them of over 0.2 eV (0.87 on average) were 58% off, and 86% had the right sign. So rev-vdW-DF2 missed our pass mark (0.2 eV and 25%, with differences under 50% off and 85% right in sign). RPBE met it. Trends between faces are barely tested. No measured case had a halogen, a precursor or a large ligand, or was on Mo or a silicide.", "A random 162 steps were searched again on PET-MAD alone, about three times as hard and from another seed. In rev-vdW-DF2 its top was over 0.1 eV lower (about 14% of a typical barrier) in 24, and that much higher in 11. Only 10 of the lower ones were converged saddles that lead to the products, and those were at most 0.5 eV lower.", "As a test of the program alone, VASP made r²SCAN+rVV10 single points on the same structures for 1099 steps of smaller fragments without spin. Its barriers differed from our DFT code's by a mean 0.004 eV (0.6% of their mean size), and by at most 0.03."], "outcome": "The top is a saddle that was converged on DFT's forces, with a negative curvature along its mode. DFT relaxations from its two sides gave the structures before and after it. Those could stop at 0.05 eV/Å, so either may be a shelf and no true minimum.", "top_above_the_reactants_eV": {"rev-vdW-DF2": 0.24, "r²SCAN+rVV10": 0.29, "optB88-vdW": 0.28, "RPBE": 0.21, "range": "0.08 eV, 31% of their mean size (0.05 eV without RPBE)"}, "reaction_energy_eV": {"rev-vdW-DF2": 0.13, "r²SCAN+rVV10": 0.31, "optB88-vdW": 0.12, "RPBE": -0.11, "range": "0.42 eV, 251% of their mean size (0.19 eV without RPBE)", "signs": "differ, but only by RPBE's"}, "rates": {"about": "By transition-state theory, at kT/h over the highest in free energy of the top and the two sides, with no tunnelling, diffusion or count of equivalent paths. Where two fragments meet, a constant is per site, and is to be multiplied by both coverages. The adsorbate's atoms vibrate harmonically on a rigid slab, with imaginary modes and those under 50 cm⁻¹ raised to that, which understates the entropy of what is loosely bound.", "°C": [200, 300, 400], "forward": {"rev-vdW-DF2_zero_point_change_to_the_top_eV": -0.06, "rev-vdW-DF2_prefactor_over_the_top_at_300_°C_per_s": "1.3e+13", "log10_rate_constant_per_s": {"rev-vdW-DF2": [11.1, 11.5, 11.8], "r²SCAN+rVV10": [10.3, 11.0, 11.4], "optB88-vdW": [10.7, 11.2, 11.5], "RPBE": [11.4, 11.8, 12.0], "range": [1.1, 0.8, 0.6], "range_without_RPBE": [0.8, 0.5, 0.4]}}, "backward": {"rev-vdW-DF2_zero_point_change_to_the_top_eV": -0.03, "rev-vdW-DF2_prefactor_over_the_top_at_300_°C_per_s": "6.1e+12", "log10_rate_constant_per_s": {"rev-vdW-DF2": [11.8, 12.0, 12.2], "r²SCAN+rVV10": [13.0, 13.1, 13.1], "optB88-vdW": [11.3, 11.6, 11.8], "RPBE": [9.6, 10.2, 10.6], "range": [3.4, 2.9, 2.5], "range_without_RPBE": [1.7, 1.5, 1.3]}}}, "in_rev-vdW-DF2": {"apart": {"SiHCl*": "Si to 3 Ni and 1 Si; H to 1 Ni", "H*": "H to 2 Ni", "SiCl*": "Si to 4 Ni and 1 Si"}, "along_the_path": {"before": {"eV_against_the_top_on_the_structures_mesh": -0.24, "parting_Si1–H2_Å": 1.68, "bonded": "Si to 3 Ni and 1 Si; H to 1 Ni"}, "top": {"eV_against_the_top_on_the_structures_mesh": 0.0, "parting_Si1–H2_Å": 2.22, "bonded": "Si to 3 Ni and 1 Si; H to 1 Ni"}, "after": {"eV_against_the_top_on_the_structures_mesh": -0.09, "parting_Si1–H2_Å": 2.81, "bonded": "Si to 3 Ni and 1 Si; H to 2 Ni"}}, "at_the_top": {"bonds_to_the_slab_Å": {"Si1–Ni(s)": [2.19, 2.19, 2.57], "Si1–Si(s)": [2.81], "H2–Ni(s)": [1.54]}, "own_bonds_Å": {"Si1–Cl3": 2.08}, "bader_charge_e": 0.24, "bader_charges_e": {"Si1": 1.14, "H2": -0.18, "Cl3": -0.72}, "work_function_eV": {"clean": 4.95, "with_it": 5.18}, "d_band_centre_of_the_bonded_atoms_when_clean_eV": -1.52, "largest_move_of_a_slab_atom_Å": 0.38, "wavenumbers_cm-1": "531i 30 71 147 179 314 394 525 1667", "structure_Å": "Si1 0.00 0.00 1.15; H2 2.22 0.10 1.13; Cl3 -0.71 -0.87 2.90; Ni(s) -0.33 -0.38 -1.37; Si(s) 1.22 1.34 -1.00; Ni(s) -0.97 1.59 0.00; Ni(s) 1.69 -0.88 0.06"}}, "run_times": ["a search for a fragment's poses with the learned potential PET-MAD (75 atoms): 190 s on 16 vCPUs (AMD EPYC).", "a search for a step's saddles with the learned potential PET-MAD (75 atoms): 855 s on 16 vCPUs (AMD EPYC).", "rev-vdW-DF2 search for a saddle and its ends in our DFT code, with the learned potential PET-MAD choosing the steps, 2 runs (75 atoms): 347 to 399 s each on 16 vCPUs (AMD EPYC).", "rev-vdW-DF2 relaxation of a slab in our DFT code (72 atoms): 23 s on 16 vCPUs (AMD EPYC).", "rev-vdW-DF2 single point on a slab in our DFT code, with a search for lower electronic states, 3 runs (72 to 75 atoms): 21 to 209 s each on 16 vCPUs (AMD EPYC).", "r²SCAN+rVV10 single point on a slab in our DFT code, with a search for lower electronic states, 2 runs (72 to 75 atoms): 89 to 125 s each on 16 vCPUs (AMD EPYC).", "optB88-vdW single point on a slab in our DFT code, with a search for lower electronic states, 2 runs (72 to 75 atoms): 32 to 35 s each on 16 vCPUs (AMD EPYC).", "RPBE single point on a slab in our DFT code, with a search for lower electronic states, 2 runs (72 to 75 atoms): 26 to 34 s each on 16 vCPUs (AMD EPYC).", "searches for saddles and their ends with a learned potential, and not DFT (75 atoms): 20 s on one shared H100.", "rev-vdW-DF2 force constants of an adsorbate by finite differences in our DFT code (75 atoms): 177 s on 16 vCPUs (AMD EPYC)."]}